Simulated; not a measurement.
{"formula": "RbSmS2", "space_group": "R-3m", "property": "Seebeck coefficient against doping and temperature", "of": {"carriers": "electrons"}, "method": {"name": "Boltzmann equation at a constant relaxation time, on HSE06's bands without spin–orbit coupling, as our own script fitted them to its levels and r²SCAN's", "program": "Our DFT code and BoltzTraP2 26.3.1", "known_error": "In our only tests with gaps over 1 eV in r²SCAN, on three oxides and TiCoSb, whose gaps reach 2.2 eV, it fell short of all 14 measured coefficients, typically by a third. Those tests were with spin–orbit coupling."}, "notes": ["BoltzTraP2 interpolated the bands from 278 k-points that symmetry leaves distinct, and misses further points near the edges by about 2 meV.", "Each mass is that of one parabolic band with as many electrons and the same conductivity or Seebeck coefficient.", "The values without an axis are for grains of all orientations side by side.", "While one sign of carrier conducts, the coefficient depends on how the relaxation time changes with energy, and not on its length. The second set of values has scattering in proportion to the density of states, which in doped crystals missed measurements by more, nearly always falling short, and sometimes had the wrong sign.", "The highest power factor is sought among the dopings of 10¹⁷ to 10²¹ per cm³ that give the coefficient the carriers' own sign, and leave the Fermi level within 0.5 eV of the gap.", "Doping only moves the Fermi level in the static crystal's bands, which is crude at 10²¹ per cm³. Phonon drag and polarons are left out, and whether the crystal can be so doped or so heated isn't calculated.", "The remaining notes are on the crystal's structure and ground state.", "Sm is calculated as trivalent, with its 4f electrons held in the core, so their moment and levels are left out. Its PAW file is pslibrary's, regenerated with an added f projector that was set by agreement with VASP.", "Sm's empty 4f level may really lie below the conduction band, and narrow the gap.", "The gap in r²SCAN+rVV10 is usually too narrow, unless a real 4f level lies inside it."], "caution": "Some of these results are doubtful; see the notes after them.", "structure": {"cell": {"a": 4.132, "c": 22.868}, "sites": [["Rb", "3a", 0, 0, 0], ["Sm", "3b", 0, 0, 0.5], ["S", "6c", 0, 0, 0.2326]], "relaxed_in": "r²SCAN+rVV10", "starting_structure": "a measured one from the Crystallography Open Database"}, "values": {"net_doping_per_cm3": [1e+18, 1e+19, 1e+20, 1e+21], "seebeck_coefficient_microvolt_per_K": {"300 K": [-530, -333, -151, -41], "600 K": [-621, -423, -231, -80], "900 K": [-675, -477, -282, -114]}, "seebeck_coefficient_with_scattering_by_density_of_states_microvolt_per_K": {"300 K": [-479, -284, -113, -21], "600 K": [-570, -373, -184, -44], "900 K": [-621, -424, -230, -69]}, "seebeck_coefficient_by_axis_microvolt_per_K": {"a": {"300 K": [-530, -334, -152, -42], "600 K": [-622, -425, -233, -83], "900 K": [-678, -480, -286, -120]}, "c": {"300 K": [-527, -331, -149, -36], "600 K": [-615, -417, -225, -68], "900 K": [-663, -465, -269, -93]}}, "conductivity_over_relaxation_time_1e18_per_ohm_m_s": {"300 K": [0.052, 0.52, 5.1, 46], "600 K": [0.05, 0.5, 5.0, 45], "900 K": [0.048, 0.48, 4.8, 44]}, "conductivity_over_relaxation_time_by_axis_1e18_per_ohm_m_s": {"a": {"300 K": [0.058, 0.58, 5.8, 53], "600 K": [0.057, 0.57, 5.6, 53], "900 K": [0.055, 0.55, 5.5, 52]}, "c": {"300 K": [0.04, 0.4, 3.9, 33], "600 K": [0.038, 0.38, 3.7, 31], "900 K": [0.035, 0.35, 3.4, 29]}}, "fermi_level_above_the_conduction_band_bottom_eV": {"300 K": [-0.09, -0.03, 0.05, 0.26], "600 K": [-0.24, -0.12, 0.01, 0.25], "900 K": [-0.42, -0.24, -0.05, 0.23]}, "conductivity_mass_in_electron_masses": {"300 K": [0.54, 0.54, 0.55, 0.61], "600 K": [0.56, 0.56, 0.57, 0.62], "900 K": [0.58, 0.58, 0.59, 0.64]}, "seebeck_mass_in_electron_masses": {"300 K": [1.3, 1.3, 1.3, 1.4], "600 K": [1.3, 1.3, 1.3, 1.4], "900 K": [1.4, 1.4, 1.4, 1.4]}, "highest_power_factor_over_relaxation_time_1e10_W_per_m_K2_s": {"300 K": 12, "600 K": 33, "900 K": 58}, "doping_at_that_power_factor_per_cm3": {"300 K": 1e+20, "600 K": 4e+20, "900 K": 7e+20}, "seebeck_coefficient_at_that_power_factor_microvolt_per_K": {"300 K": -131, "600 K": -135, "900 K": -137}, "gap_of_these_bands_eV": 3.14}, "ground_state": {"method": "r²SCAN+rVV10", "program": "our DFT code", "energy_above_hull_meV_per_atom": 0, "magnetic_order_without_4f_moments": "none"}, "notes_on_the_results": {"notes": ["The bands are r²SCAN's, corrected by a fit to HSE06's own levels at 56 k-points. Near the edges the fit misses a point that is left out of it by about 1 meV, on average.", "The bands have a gap of 3.14 eV, against a gap of 2.58 eV in r²SCAN. The 4f electrons of Sm are held in the core. That leaves out their moments, which would scatter the carriers, and their levels, which may lie in the gap and trap them.", "Within 0.3 eV of their bottom, the conduction bands have minima at the zone-boundary point k = (0, 0.5, 1) (3 valleys). Here k is in the reciprocal axes of the conventional cell. Valleys with a barrier of under 15 meV between them count as one.", "These bands leave out spin–orbit coupling, which our DFT code can't give with the PAW files that we made to hold 4f in the core. It would change the coefficient wherever it splits or moves a band's edge. In VASP's r²SCAN, the bands have a gap of 2.54 eV with it, and a gap of 2.59 eV without."]}, "run_times": {"this_property": ["Our DFT code, r²SCAN single point, 2 runs (4 atoms): 6 s (100 k-points) and 12 s (392 k-points) on 4 vCPUs (Intel Xeon).", "Our DFT code, r²SCAN single point with band energies, 6 runs (4 atoms, 100 k-points): from 7 s (bands at 8 k-points) to 15 s (bands at 149 k-points) on 4 vCPUs, summing to 54 s.", "Gaussian-process model of a hybrid's correction to the bands, 3 runs: 1 to 2 s each on 4 vCPUs (Intel Xeon), summing to 4 s.", "Our DFT code, HSE06 single point with band energies, 2 runs (4 atoms, 49 k-points, light settings): 59 s (bands at 20 k-points) and 86 s (bands at 28 k-points) on 16 vCPUs (AMD EPYC).", "BoltzTraP2, band interpolation and Boltzmann transport (4 atoms, 4 bands, 278 irreducible k-points): 5 s on 4 vCPUs (Intel Xeon).", "BoltzTraP2, band interpolation and search for valleys (4 atoms, 4 bands, 278 irreducible k-points): 4 s on 4 vCPUs (Intel Xeon).", "Together these used 44 vCPU-minutes."]}}